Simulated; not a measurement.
{"formula": "Sr3Bi2Se6", "space_group": "R-3m", "property": "lattice thermal conductivity", "of": {"temperature_K": 300}, "method": {"name": "the phonons' Boltzmann equation with three-phonon, four-phonon and isotope scattering, and wave-like tunnelling between branches, on forces from r²SCAN+rVV10", "program": "The DFT code, phono3py 4.13 and FourPhonon 1.3, with our own scripts for the force constants", "known_error": "In our test of r²SCAN+rVV10 near 300 K on 14 crystals of layers or chains, and none of molecules, it was typically a factor of 1.4 from the measured value, and mostly too high."}, "notes": ["The crystal is taken as perfectly ordered, and any mixing of its elements on one kind of site, as in a solid solution, would usually lower the conductivity, and greatly if their masses differ widely.", "The conductivity is a mean over directions, for the perfect lattice as it is at 0 K, whether or not that survives to this temperature.", "The force constants were fitted to the forces in 92 randomly displaced supercells, with Born charges found by perturbation theory with r²SCAN.", "The strongest bonds set the cubic forces' share, which says little of a loosely held atom.", "The carriers' medians are weighted by the heat that each mode carries, and that of the free path needn't be the product of the other two. These medians follow whichever modes still carry the heat, so more scattering can raise them.", "Branches are counted from the lowest at each wavevector.", "The phonons' mesh has 729 wavevectors, and a listed mode's share of the heat is that of all its equivalent wavevectors together. The modes nearest Γ also stand for the longer waves that the mesh misses, so their shares, and those of the lowest frequencies, depend on the mesh.", "Tunnelling between branches is in the conductivity, and is left out of the shares of the heat and of the medians.", "An element's sites are numbered in the order in which the structure lists them.", "Wavevectors q are in the reciprocal axes of the conventional cell.", "The vibrations are calculated without spin–orbit coupling, which can shift them with such heavy atoms.", "The remaining notes are on the crystal's structure and ground state.", "The ground state's two gaps alone don't show whether spin–orbit coupling has inverted the bands.", "Without spin–orbit coupling, the gap in r²SCAN+rVV10 of a compound of Pb, Bi or Po can be far wider than the real one, as it is in PbTe and Bi₂Te₃.", "With spin–orbit coupling a gap in r²SCAN+rVV10 is usually too narrow, unless the bands are inverted, so it needn't be nearer the real one than the gap without."], "caution": "Some of these results are doubtful; see the notes after them.", "structure": {"cell": {"a": 4.297, "c": 61.436}, "sites": [["Sr", "3a", 0, 0, 0], ["Sr", "6c", 0, 0, 0.2734], ["Bi", "6c", 0, 0, 0.4541], ["Se", "6c", 0, 0, 0.0896], ["Se", "6c", 0, 0, 0.1888], ["Se", "6c", 0, 0, 0.3633]], "relaxed_in": "r²SCAN+rVV10", "starting_structure": "a calculated one, made by putting other elements into a structure from the Materials Project or the Crystallography Open Database and relaxing it with the learned potential PET-OMat"}, "values": {"conductivity_W_per_m_K": 1.9, "conductivity_by_axis_W_per_m_K": null, "isotopically_pure_conductivity_W_per_m_K": 1.9, "conductivity_in_100_nm_grains_W_per_m_K": 1.5, "frequency_below_which_heat_is_carried_in_100_nm_grains_cm-1": {"50%": 52, "90%": 131}, "percent_of_heat_by_the_lowest_three_branches_in_100_nm_grains": 31, "lattice_thermal_diffusivity_mm2_per_s": 1.4, "isochoric_heat_capacity_MJ_per_m3_K": 1.35, "heat_carriers": {"median_free_path_nm": 12, "median_speed_km_per_s": 1.5, "median_lifetime_ps": 8.1, "percent_of_heat_capacity_that_carries_half_the_heat": 2.6}, "frequency_below_which_heat_is_carried_cm-1": {"50%": 44, "90%": 127}, "percent_of_heat_by_frequency_cm-1": {"0 to 20": 14, "20 to 40": 33, "40 to 60": 17, "60 to 80": 14, "80 to 100": 4, "100 to 120": 4, "120 to 140": 7, "140 to 160": 2, "over 160": 3}, "percent_of_heat_by_branch": {"1": 12, "2": 14, "3": 13, "4": 9, "5": 8, "6": 9, "7 to 33": 34}, "modes_that_carry_the_most_heat": [{"branch": 3, "at": "q = (0, 0, 1/3)", "equivalent_wavevectors": 2, "frequency_cm-1": 5, "speed_km_per_s": 2.9, "lifetime_ps": 810, "percent_of_heat": 3.6}, {"branch": 2, "at": "q = (0, 1/9, 2/3)", "equivalent_wavevectors": 6, "frequency_cm-1": 20, "speed_km_per_s": 2.0, "lifetime_ps": 42, "percent_of_heat": 2.1}, {"branch": 2, "at": "q = (0, 1/9, 1/3)", "equivalent_wavevectors": 6, "frequency_cm-1": 20, "speed_km_per_s": 2.2, "lifetime_ps": 29, "percent_of_heat": 2.0}, {"branch": 2, "at": "q = (1/9, 0, 0)", "equivalent_wavevectors": 6, "frequency_cm-1": 22, "speed_km_per_s": 2.3, "lifetime_ps": 21, "percent_of_heat": 1.7}, {"branch": 2, "at": "q = (0, 1/9, 1)", "equivalent_wavevectors": 6, "frequency_cm-1": 20, "speed_km_per_s": 1.7, "lifetime_ps": 49, "percent_of_heat": 1.6}, {"branch": 1, "at": "q = (0, 1/9, 2/3)", "equivalent_wavevectors": 6, "frequency_cm-1": 20, "speed_km_per_s": 1.8, "lifetime_ps": 32, "percent_of_heat": 1.4}, {"branch": 1, "at": "q = (0, 1/9, 1)", "equivalent_wavevectors": 6, "frequency_cm-1": 20, "speed_km_per_s": 1.6, "lifetime_ps": 44, "percent_of_heat": 1.3}, {"branch": 2, "at": "q = (1/9, 0, 1/3)", "equivalent_wavevectors": 6, "frequency_cm-1": 23, "speed_km_per_s": 2.2, "lifetime_ps": 17, "percent_of_heat": 1.3}], "heat_capacity_weighted_anharmonic_linewidth_percent_of_frequency": 2.2, "cubic_forces_at_classical_thermal_displacements_percent_of_harmonic": 21, "four_phonon_percent_of_heat_carrying_phonons_scattering": 10, "tunnelling_percent_of_conductivity": 15}, "ground_state": {"method": "r²SCAN+rVV10", "program": "dft", "energy_above_hull_meV_per_atom": 32, "magnetic_order": "none"}, "notes_on_the_results": {"notes": ["The values by direction aren't settled, since the mesh of phonons is too coarse for them.", "The conductivity would be 10% higher without four-phonon scattering, and 3% lower in the relaxation-time approximation.", "Our own correction for the longest sound waves, which phono3py's mesh samples poorly, has taken 9% off the conductivity.", "The grains' walls are taken to scatter every phonon. The conductivity in grains includes 0.26 W/(m K) of tunnelling, which was calculated again with the walls' scattering added to the modes' widths.", "Tunnelling isn't calculated again for the mean values without four-phonon scattering and with one isotope of each element, but is held at 0.28 W/(m K).", "By the fitted force constants, the lowest optical mode at Γ is 23 cm⁻¹, moving the atoms mostly perpendicular to c, with 73% of its kinetic energy on Bi and 23% on Se (15% on Se2); and the lowest mode of the waves that double the cell, at q = (0, 0, 3/2), is 14 cm⁻¹, moving the atoms mostly perpendicular to c, with 38% of its kinetic energy on Bi, 38% on Se (15% on Se3 and 12% on Se1) and 24% on Sr (15% on Sr2). Under 40 cm⁻¹ the fit can be off by tens of cm⁻¹, and can hide a weak instability. A mode can be low because its atoms are heavy, so these shares needn't show which atom is held most loosely.", "A separate calculation of its harmonic spectrum, by frozen waves, found no imaginary mode at its own wavevectors."]}, "run_times": {"this_property": ["Drawing of randomly displaced supercells: 1 s on 4 vCPUs (AMD EPYC).", "r²SCAN+rVV10 single point, 96 runs: from 9 s (33 atoms, 8 k-points) to 70 s (55 atoms, 24 k-points) on 16 vCPUs, summing to 26 min.", "r²SCAN DFPT permittivity and Born charges with their ground state (11 atoms, 100 k-points, further k-points of its own for the field's response): 2.0 min on 4 vCPUs (AMD EPYC).", "phono3py and FourPhonon, phonon Boltzmann transport with three-phonon scattering and randomly sampled four-phonon processes, after a fit of force constants to given forces (11 atoms, 729 three-phonon q-points): 2.8 min on 16 vCPUs (Intel Xeon).", "Together these used 7.9 vCPU-hours."]}}